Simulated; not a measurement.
{"formula": "Ni2NbAl", "space_group": "Fm-3m", "property": "relaxed structure and ground state", "method": {"name": "PBE", "program": "dft", "in_general": "The crystal is relaxed with density functional theory in a plane-wave PAW code, using PBE, a GGA functional, with spin. DFT starts from a learned potential's guess (PET-MAD or PET-OMat) where that lies near the starting structure, and from the starting structure too where the guess goes far. A few collinear magnetic orders are tried wherever a moment survives, and the relaxation keeps the starting symmetry unless such an order lowers it. All this is at 0 K, for perfectly ordered crystals, without zero-point energy, spin–orbit coupling, a Hubbard U or long-range dispersion forces."}, "structure": {"cell": {"a": 5.994}, "sites": [["Ni", "8c", 0.25, 0.25, 0.25], ["Nb", "4a", 0, 0, 0], ["Al", "4b", 0.5, 0.5, 0.5]], "relaxed_in": "PBE", "starting_structure": "a calculated one from the Materials Project", "before_relaxation": {"space_group": "Fm-3m", "cell": {"a": 5.961}, "sites": [["Ni", "8c", 0.25, 0.25, 0.25], ["Nb", "4a", 0, 0, 0], ["Al", "4b", 0.5, 0.5, 0.5]]}}, "values": {"volume_Å3_per_atom": 13.46, "density_g_per_cm3": 7.32, "formation_energy_eV_per_atom": -0.443, "band_gap_eV": 0.0, "magnetic_order": "none"}, "notes_on_the_results": {"notes": ["Relaxed Ni₂NbAl: space group Fm-3m, 4 atoms in the primitive cell, 13.46 Å³ per atom, 7.32 g/cm³", "Neighbours: Ni has 4 Al at 2.60 Å, 4 Nb at 2.60 Å and 6 Ni at 3.00 Å. Nb has 8 Ni at 2.60 Å and 6 Al at 3.00 Å. Al has 8 Ni at 2.60 Å and 6 Nb at 3.00 Å.", "Formation energy: −0.443 eV per atom, from ferromagnetic fcc Ni (space group Fm-3m), bcc Nb (space group Im-3m) and fcc Al (space group Fm-3m).", "Magnetism: no moments. No lower state came from starting with parallel or opposed spins.", "Band gap (PBE): none, so it is a metal. The density of states at the Fermi level, averaged over about 0.1 eV, is 0.59 per eV per atom."]}, "run_times": {"this_calculation": ["PBE single point, 16 runs: from 3 s (4 atoms, 9×9×9 k-mesh, light settings) to 9 s (8 atoms, 432 k-points, spin-polarised, light settings) on 4 vCPUs (AMD EPYC), summing to 85 s.", "PBE relaxation, 2 runs (4 atoms): 5 s (9×9×9 k-mesh, 5 steps) and 8 s (16×16×16 k-mesh, 4 steps) on 4 vCPUs (AMD EPYC).", "PBE single point with band energies (4 atoms, 9×9×9 k-mesh, bands at 145 k-points): 4 s on 4 vCPUs (AMD EPYC).", "Together these used 6.8 vCPU-minutes."]}}